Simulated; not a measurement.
{"formula": "K3Ag3MgBr8", "space_group": "R-3m", "property": "refractive index and optical absorption", "method": {"name": "r²SCAN+rVV10 by independent particles, moved to HSE06's gap, without excitons, local fields, phonons or spin–orbit coupling", "program": "dft", "known_error": "In our tests on 54 crystals with direct gaps over 1.2 eV, it missed the refractive index measured below the gap by 3% on average, while Abbe numbers were about a quarter too high, and absorption near the edge was often only half the measured."}, "notes": ["The onsets share the error of HSE06's gap. In our tests on 80 compounds of Cu or Ag, HSE06 missed the measured gap by 0.35 eV on average, and was usually too narrow.", "The remaining notes are on the crystal's structure and ground state.", "r²SCAN+rVV10 puts Cu's and Ag's filled d levels too high, so such a compound's gap is typically 1 to 2 eV too narrow, and can close."], "caution": "Some of these results are doubtful; see the notes after them.", "structure": {"cell": {"a": 8.343, "c": 22.155}, "sites": [["K", "9d", 0.5, 0, 0.5], ["Ag", "9e", 0.5, 0, 0], ["Mg", "3a", 0, 0, 0], ["Br", "6c", 0, 0, 0.2628], ["Br", "18h", 0.1566, 0.8434, 0.0679]], "relaxed_in": "r²SCAN+rVV10", "starting_structure": "a calculated one from the Alexandria database"}, "values": {"refractive_index_at_long_wavelengths": 1.81, "electronic_permittivity": 3.29, "refractive_index_at_589_nm": 1.85, "refractive_index_at_589_nm_by_polarisation": {"across c": 1.86, "along c": 1.83}, "birefringence_at_long_wavelengths": 0.021, "birefringence_at_589_nm": 0.025, "abbe_number": 32, "onset_of_direct_absorption_at_1_per_μm_eV": 4.66, "onset_above_band_gap_eV": 0.8, "onset_of_direct_absorption_at_10_per_μm_eV": 5.55, "direct_absorption_at_589_nm_per_μm": 0, "efficiency_of_an_ideal_solar_cell_0.5_μm_thick_by_direct_absorption_percent": 0.0}, "ground_state": {"method": "r²SCAN+rVV10", "program": "dft", "energy_above_hull_meV_per_atom": 44, "magnetic_order": "none"}, "notes_on_the_results": {"notes": ["Every transition is moved up by 0.84 eV, which makes the least direct gap 3.97 eV, as in HSE06. The band gap in HSE06 is 3.86 eV, and without phonons nothing is absorbed between the two.", "The transition across r²SCAN+rVV10's least direct gap, at Γ, is forbidden or nearly so: its Kane energy 2|p|²/m is under 0.01 eV. The first transition at that point whose mean Kane energy is 1 eV or more lies 1.11 eV higher.", "Direct absorption that is under 1 per μm, but can still matter in a thick piece, begins at the least direct gap of 3.97 eV.", "Some polarisation reaches 1 per μm at 4.52 eV, and at 4.94 eV all of them do, a spread of 0.42 eV. By axis, it is first reached at 4.52 eV across c and 4.94 eV along c.", "Up to 11 eV, the mean ε₂, smoothed by 0.1 eV, has peaks of 4.3 at 7.9 eV, 5.0 at 8.9 eV and 4.8 at 9.8 eV.", "Spin–orbit coupling, which is left out, narrows the band gap by 0.07 eV, and may move the onsets by as much.", "The remaining notes are on the crystal's structure and ground state.", "The crystal's relaxation began in space group C2/m with 15 atoms in the primitive cell, and ended within 0.03 Å of the higher symmetry of space group R-3m."]}, "run_times": {"this_property": ["HSE06 single point with band energies (15 atoms, 16 k-points, bands at 3 k-points): 25 s on 16 vCPUs (Intel Xeon).", "r²SCAN+rVV10 single point with independent-particle optics (15 atoms, 48 k-points, 154 bands, k·p interpolation between the k-points): 2.9 min on 4 vCPUs (Intel Xeon).", "r²SCAN+rVV10 single point with independent-particle optics (15 atoms, 48 k-points, 1 k-point for the optics, 33 empty bands): 77 s on 4 vCPUs (Intel Xeon).", "Together these used 23 vCPU-minutes."]}}